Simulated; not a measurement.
{"formula": "TiCoPtIn", "space_group": "F-43m", "property": "relaxed structure and formation energy", "method": {"name": "r²SCAN", "program": "dft", "known_error": "On magnetic metals in our tests, it missed measured formation enthalpies by 0.08 eV per atom and volumes by 2% on average. Its competing phases and elements may have used any of our builds. Put on one zero, their energies agreed within 0.13 meV per atom in nine of ten, but about one magnetic run in fifty ended in another state."}, "notes": ["A learned potential took the relaxation's first steps, and DFT finished it. No distortion of lower symmetry was looked for, except any that an order of spins or orbitals brings, so the crystal may be unstable against one.", "The values with spin–orbit coupling rest on a further run, with no atom moved and the spins started along c. All the others leave it out.", "The hull is built from a list of measured and predicted phases of these elements, in the same method. Most of those were relaxed by a learned potential and then loosely by DFT, which in a few left the potential's cell as it was.", "In our tests the cohesive energies of 22 transition metals missed by 0.4 eV per atom on average, and a compound carries its elements' errors in proportion.", "The states at the Fermi level are averaged over about 0.1 eV.", "Our list of phases has no other structure of this formula, so none was compared.", "r²SCAN puts the magnetic metals Cr, Fe and Co too low in energy beside many of their compounds, so one that has been made can seem unstable, most of all where that element is among its competing phases. In our tests, the formation energies of CoSb, Co₂P, Zr₂Co, HfCo₂, FeGe, FeSi and Cr₃Si lay about 0.1 to 0.2 eV per atom above measured ones, but those of Pt's alloys with Cr or Fe (CrPt₃, FePt, FePt₃ and Fe₃Pt) lay about as far below.", "r²SCAN can give a metal moments that are too large, or that the real one lacks, and can choose the wrong order."], "caution": "Some of these results are doubtful; see the notes after them.", "structure": {"cell": {"a": 6.291}, "sites": [["Ti", "4a", 0, 0, 0], ["Co", "4c", 0.25, 0.25, 0.25], ["Pt", "4d", 0.75, 0.75, 0.75], ["In", "4b", 0.5, 0.5, 0.5]], "relaxed_in": "r²SCAN", "before_relaxation": {"source": "a calculated one from the Alexandria database", "space_group": "F-43m", "cell": {"a": 6.315}, "sites": [["Ti", "4a", 0, 0, 0], ["Co", "4c", 0.25, 0.25, 0.25], ["Pt", "4d", 0.75, 0.75, 0.75], ["In", "4b", 0.5, 0.5, 0.5]]}}, "values": {"formation_energy_eV_per_atom": -0.571, "energy_above_hull_meV_per_atom": 13, "cohesive_energy_eV_per_atom": 4.94, "band_gap_eV": 0.0, "states_at_fermi_level_per_eV_per_atom": 0.24, "unenhanced_sommerfeld_coefficient_mJ_per_K2_per_mol_of_atoms": 0.56, "density_g_per_cm3": 11.12, "volume_Å3_per_atom": 15.56, "magnetic_order": "ferromagnetic", "kind_of_order_is_decided_in_this_method": false, "net_moment_μB_per_formula_unit": 1.98, "formation_energy_with_spin_orbit_eV_per_atom": -0.565, "band_gap_with_spin_orbit_eV": 0.0, "states_at_fermi_level_with_spin_orbit_per_eV_per_atom": 0.24, "dimensions_of_bonding": 3, "is_polar": false, "nearest_neighbours_Å": {"Co–In": 2.72, "Ti–Co": 2.72, "Ti–Pt": 2.72}, "neighbours": {"Ti": "4 Co at 2.72 Å, 4 Pt at 2.72 Å and 6 In at 3.15 Å", "Co": "4 Ti at 2.72 Å, 4 In at 2.72 Å and 6 Pt at 3.15 Å", "Pt": "4 Ti at 2.72 Å, 4 In at 2.72 Å and 6 Co at 3.15 Å", "In": "4 Co at 2.72 Å, 4 Pt at 2.72 Å and 6 Ti at 3.15 Å"}, "lowest_mixture_of_other_formulas": [{"formula": "Ti2Pt2In", "space_group": "P4_2/mnm", "share_of_atoms": 0.455, "formation_energy_eV_per_atom": -0.87, "structure_is_by_analogy": true}, {"formula": "PtIn2", "space_group": "Fm-3m", "share_of_atoms": 0.204, "formation_energy_eV_per_atom": -0.608, "structure_is_from": "the Materials Project"}, {"formula": "Ti3Co4In", "space_group": "R-3m", "share_of_atoms": 0.182, "formation_energy_eV_per_atom": -0.358, "structure_is_by_analogy": true}, {"formula": "Co", "share_of_atoms": 0.159}], "energy_above_that_mixture_meV_per_atom": 13}, "notes_on_the_results": {"notes": ["The formation energy is relative to ω-Ti (lower in r²SCAN than its usual form), ferromagnetic fcc Co (lower in r²SCAN than its usual form), fcc Pt and tetragonal In.", "The magnetic order is undecided, since the lowest states are too close to rank with confidence.", "It has no gap, as the valence and conduction bands overlap, by at least 0.54 eV.", "With spin–orbit coupling it has no gap, as the valence and conduction bands, of both spins together, overlap by at least 0.49 eV. Without it there is none, as they overlap by at least 0.54 eV. The two overlaps come from different k-points, so a change in them needn't all be the coupling's."]}, "run_times": {"relaxation_and_ground_state": ["The learned potential PET-OMat, first guess at the structure, which DFT may not use (4 atoms): 6 s on 4 vCPUs (Intel Xeon).", "r²SCAN single point, 7 runs: from 7 s (4 atoms, 5×5×5 k-mesh, spin-polarised) to 45 s (16 atoms, 128 k-points, spin-polarised, light settings) on 4 vCPUs (Intel Xeon), summing to 2.1 min.", "r²SCAN single point, 2 runs (spin-polarised): 33 s (16 atoms, 864 k-points) and 41 s (8 atoms, 1,728 k-points) on 16 vCPUs.", "r²SCAN relaxation (4 atoms, 9×9×9 k-mesh, spin-polarised, 4 steps): 17 s on 4 vCPUs (Intel Xeon).", "r²SCAN relaxation, 4 runs (spin-polarised): from 11 s (4 atoms, 15×15×15 k-mesh, 3 steps) to 37 s (16 atoms, 147 k-points, 5 steps) on 16 vCPUs, summing to 91 s.", "r²SCAN single point with band energies, 5 runs (4 atoms, 3,456 k-points, spin-polarised): from 32 s (bands at 3 k-points) to 49 s (bands at 132 k-points) on 4 vCPUs (Intel Xeon), summing to 3.0 min.", "r²SCAN single point with band energies (4 atoms, 3,456 k-points, bands at 377 k-points, spin-polarised): 21 s on 16 vCPUs (Intel Xeon).", "r²SCAN single point with density of states (4 atoms, 13×13×13 k-mesh, spin-polarised): 29 s on 4 vCPUs (Intel Xeon).", "r²SCAN+SOC single point with density of states (4 atoms, 13×13×13 k-mesh): 31 s on 16 vCPUs (Intel Xeon).", "r²SCAN+SOC single point with band energies (4 atoms, 13×13×13 k-mesh, bands at 14 k-points): 2.4 min on 4 vCPUs (Intel Xeon).", "Together these used 92 vCPU-minutes."]}}